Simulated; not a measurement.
{"formula": "Ga4SnSb2Se", "space_group": "I-42m", "property": "point defect", "of": {"defect": "Sn vacancy"}, "method": {"name": "DD-RSH-CAM supercell at one k-point, with the atoms held where r²SCAN+rVV10 left them after a search in PBEsol, and corrected for its size", "program": "VASP 6.6.1, with our DFT code for the band gap and the permittivities, and pydefect 0.10.1 for the correction", "known_error": "Seven anion vacancies' levels were 0.2 eV from measured ones on average."}, "notes": ["Those differ slightly, which adds to the error of any difference between the runs, and can by itself fail a check.", "The remaining notes are on the crystal's structure and ground state.", "The ground state's two gaps alone don't show whether spin–orbit coupling has inverted the bands.", "With spin–orbit coupling a gap in r²SCAN+rVV10 is usually too narrow, unless the bands are inverted, so it needn't be nearer the real one than the gap without."], "caution": "Some of these results are doubtful; see the notes after them.", "values": {"host_band_gap_eV": 0.75, "stable_charges": [2, 0, -1, -2], "further_charges_may_be_stable": true, "transition_levels": [{"charges": "+2/0", "above_valence_band_eV": null, "below_conduction_band_eV": null}, {"charges": "0/-1", "above_valence_band_eV": null, "below_conduction_band_eV": null}, {"charges": "-1/-2", "above_valence_band_eV": 0.46, "below_conduction_band_eV": 0.28}]}, "structure": {"cell": {"a": 6.032, "c": 12.081}, "sites": [["Ga", "8i", 0.2473, 0.2473, 0.3778], ["Sn", "2a", 0, 0, 0], ["Sb", "4d", 0, 0.5, 0.25], ["Se", "2b", 0, 0, 0.5]], "relaxed_in": "r²SCAN+rVV10", "starting_structure": "a calculated one from the Alexandria database"}, "ground_state": {"method": "r²SCAN+rVV10", "program": "our DFT code", "energy_above_hull_meV_per_atom": 47, "magnetic_order": "none"}, "notes_on_the_results": {"notes": ["Charges from +4 to −4 were calculated, in a supercell of 48 atoms whose images lie 11.3 Å apart. There, at one mean-value k-point, away from Γ, VASP relaxed 29 defect structures with PBEsol, and then, with r²SCAN+rVV10, the best at each charge that the defect held. A relaxation stops, often at its first step in the second functional, once it is predicted to gain under 4 meV more in the first or 8 meV in the second, and that gain is counted. One that runs out of steps may have up to 50 meV left. The size correction (after Kumagai and Oba) uses a static permittivity of 16.0 to 17.5 by axis, from our DFT code's perturbation theory with r²SCAN. That functional gives this crystal a direct gap of only 0.35 eV, so the permittivity is a rough one, from a coarse k-mesh that avoids the points of high symmetry.", "VASP then ran DD-RSH-CAM on five of the defect's structures and on the perfect cell, with the atoms held. Those are the states that were stable in r²SCAN or might become so, and the hybrid hasn't tested any other charge. The valence-band top is the perfect cell's highest level, moved by r²SCAN's step from its k-point to the true top, and the gap of 0.7 eV is DD-RSH-CAM's by our DFT code. These values leave out spin–orbit coupling, which narrows the ground state's gap by 0.12 eV. DD-RSH-CAM's share of exact exchange falls from 100% at short range to 6% at long range, which is the inverse of the crystal's electronic permittivity, and is half way between at 0.4 Å.", "A carrier is widely spread in the hybrid. In so small a cell its exchange with itself and the size correction then make its level too deep, so that isn't settled. In our tests such acceptors came out 0.15 to 0.35 eV deeper than measured.", "As the Fermi level rises through the gap, the defect's charge goes from +2 to 0, then −1, then −2. (+2/0) isn't settled, and came out 0.02 eV above the valence-band top and 0.73 eV below the conduction-band bottom. It takes more than one electron at once, and there the charge +1 lies at most 0.02 eV higher (which is what a free hole adds to the charge of 0), so the size of any negative U isn't known. (0/−1) isn't settled, and came out 0.16 eV above the valence-band top and 0.59 eV below the conduction-band bottom. (−1/−2) lies 0.46 eV above the valence-band top and 0.28 eV below the conduction-band bottom.", "Counting from the valence-band top, the study from r²SCAN+rVV10's energies, in HSE06's gap of 0.7 eV, has (0/−1) at 0.00 eV; (−1/−2) at 0.32 eV. That puts (0/−1) 0.67 eV and (−1/−2) 0.35 eV below HSE06's conduction-band bottom.", "At a charge of +2, its 4 nearest Ga (at first 2.61 Å away) move by up to 0.7 Å outwards and 0.6 Å inwards. At a charge of 0, one Ga atom nearby moves 3.0 Å, into the empty site, and then has 3 Ga at 2.44 to 2.48 Å. At a charge of −1, with one unpaired electron and 52% of the atoms' spin on two Sb, one Ga atom nearby moves 3.0 Å, into the empty site, and then has 3 Ga at 2.46 Å. At a charge of −2, one Ga atom nearby moves 3.0 Å, into the empty site, and then has 3 Ga at 2.45 Å.", "At a charge of 0 a carrier has a wide orbital, which in so small a cell gains up to 0.12 eV too much by exchange with itself, so it may be bound that much less.", "That near the valence-band top, and at so high a charge, (+2/0) may not lie in the gap at all, given the error of the correction for the cell's size. That near the conduction-band bottom, and at so high a charge, (−1/−2) may not lie in the gap at all, given the error of the correction for the cell's size.", "At a charge of 0, −1 and −2 it has in effect become Ga on Sn's site beside a vacancy of Ga. No barrier to that change was calculated, so a plain vacancy may persist, with other levels. Only the nearest neighbours are listed, so longer bonds may be left out.", "The remaining notes are on the crystal's structure and ground state.", "In r²SCAN+rVV10, a gap as narrow as this crystal's is often half the real one, or less."]}, "run_times": {"this_property": ["Our DFT code, r²SCAN DFPT permittivity and Born charges with their ground state (8 atoms, 200 k-points, further k-points of its own for the field's response): 15 min on 4 vCPUs (AMD EPYC 7R43).", "Our DFT code, RPA@r²SCAN dielectric matrix at one q-point with its ground state (8 atoms, 4 k-points, 917 empty bands, 150 eV screening cutoff): 17 s on 16 vCPUs (AMD EPYC).", "Our DFT code, DD-RSH-CAM single point (8 atoms, 75 k-points): 34 s on 16 vCPUs (AMD EPYC).", "Our DFT code, DD-RSH-CAM's screened stand-in single point with band energies (8 atoms, 75 k-points, bands at 2 k-points): 46 s on 16 vCPUs (AMD EPYC).", "Our DFT code, r²SCAN single point, 2 runs (8 atoms): 7 s (75 k-points) and 12 s (200 k-points) on 4 vCPUs (AMD EPYC).", "Our DFT code, r²SCAN single point with band energies, 4 runs (8 atoms, 5×5×5 k-mesh): from 6 s (bands at 4 k-points) to 19 s (bands at 70 k-points) on 4 vCPUs, summing to 44 s.", "Our DFT code, HSE06 single point with band energies (8 atoms, 75 k-points, bands at 2 k-points): 41 s on 16 vCPUs (AMD EPYC).", "Our DFT code, r²SCAN DFPT permittivity and Born charges with their ground state (8 atoms, 75 k-points): 9.6 min on 4 vCPUs (AMD EPYC 9R45).", "Our DFT code, r²SCAN DFPT Γ-point phonons with their ground state (8 atoms, 75 k-points): 12 min on 16 vCPUs (AMD EPYC).", "pydefect, finite-size charge corrections, 37 runs: 2 to 3 s each on 4 vCPUs, summing to 79 s.", "Its runs, timed or not, include those on the perfect crystal, and the semilocal search for the defect's structures."]}}